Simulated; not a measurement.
{"formula": "SrPO3F", "space_group": "P2_1/c", "property": "surface energy and band edges", "of": {"face": "(0 0 1)", "termination": "O, with OF at 0.48 Å beneath it as cut"}, "method": {"name": "r²SCAN on a slab, with HSE06 for the band edges that are marked so", "program": "dft", "known_error": "In our tests on ten faces, ionisation energies were on average 0.4 eV off in HSE06 and 0.8 in r²SCAN, and up to 1.1 and 1.7 too low (MgO), and seven faces' affinities 0.3 and 0.4 eV off on average, and up to 0.9 and 1.2; the surface energy is untested."}, "notes": ["The band edges are the crystal's own, and leave out the face's states in the gap.", "The cut breaks 8.4 Sr–O (2.56 to 2.69 Å) and 4.2 Sr–F (2.66 Å) bonds per nm², for the two new faces together.", "The slab is bare and stoichiometric. A learned potential (PET-OMat) chose its cut and starting positions, from which r²SCAN relaxed it, with its middle held. A reconstruction may have been missed.", "The remaining notes are on the crystal's structure and ground state.", "The gap in r²SCAN is typically 20 to 30% too narrow, by our tests."], "caution": "Some of these results are doubtful; see the notes after them.", "values": {"surface_energy_J_per_m2": 0.38, "ionisation_energy_eV": 7.56, "electron_affinity_eV": 1.25, "ionisation_energy_hse06_eV": 8.41, "electron_affinity_hse06_eV": 0.98, "gap_at_face_eV": 5.76, "filled_surface_states_above_valence_top_eV": 0.46, "empty_surface_states_below_conduction_bottom_eV": 0.1, "tensile_surface_stress_averaged_over_directions_N_per_m": 0.6, "outer_atoms_move_out_from_slab_middle_A": {"O": -0.1}}, "structure": {"cell": {"a": 6.707, "b": 7.118, "c": 8.724, "beta": 128.26}, "sites": [["Sr", "4e", 0.1651, 0.1376, 0.271], ["P", "4e", 0.2839, 0.6451, 0.1799], ["O", "4e", 0.1152, 0.6831, 0.6172], ["O", "4e", 0.1985, 0.0136, 0.741], ["O", "4e", 0.3529, 0.5994, 0.0494], ["F", "4e", 0.4419, 0.2042, 0.1224]], "relaxed_in": "r²SCAN", "starting_structure": "a calculated one from the Materials Cloud three-dimensional crystals database, as copied in the data set Massive Atomic Diversity", "slab": {"atoms": 72, "thickness_A": 20.6, "surface_cell": {"a": 6.71, "b": 7.12, "gamma": 90.0}}}, "ground_state": {"method": "r²SCAN", "program": "dft", "energy_above_hull_meV_per_atom": 0, "magnetic_order": "none"}, "notes_on_the_results": {"notes": ["The lowest of the face's empty states lies only 1.35 eV under the vacuum level, and so may reach well outside the face.", "The gap is wider than any in our tests, so the band edges may be off by more than in those."]}, "run_times": {"this_property": ["The learned potential PET-OMat, first guess at the structure, which DFT may not use (24 atoms): 15 s on 4 vCPUs (AMD EPYC).", "The learned potential PET-OMat, screening and relaxations of candidate slabs, 3 runs (at most 128 atoms): from 3.2 min (1 face) to 15 min (15 faces) on 16 vCPUs, summing to 23 min.", "r²SCAN relaxation in a fixed cell, 8 runs (cell with vacuum): from 23 s (72 atoms, 9 k-points, 6 steps) to 3.2 min (192 atoms, 3 k-points, 7 steps) on 16 vCPUs, summing to 11 min.", "r²SCAN single point, 11 runs (cell with vacuum): from 9 s (48 atoms, 9 k-points) to 1.9 min (192 atoms, 3 k-points) on 16 vCPUs, summing to 7.6 min.", "r²SCAN single point, 3 runs (24 atoms): from 14 s (33 k-points) to 17 s (36 k-points) on 4 vCPUs (Intel Xeon), summing to 47 s.", "r²SCAN single point with band energies, 4 runs (cell with vacuum): from 28 s (72 atoms, 9 k-points, bands at 20 k-points) to 4.2 min (192 atoms, 3 k-points, bands at 11 k-points) on 16 vCPUs (AMD EPYC), summing to 7.6 min.", "r²SCAN single point with band energies (24 atoms, 3×3×3 k-mesh, bands at 1 k-point): 12 s on 4 vCPUs (Intel Xeon).", "HSE06 single point with band energies (24 atoms, 3×3×3 k-mesh, bands at 1 k-point): 9 s on 16 vCPUs (AMD EPYC).", "HSE06 single point, 3 runs (cell with vacuum): from 17 s (48 atoms, 4 k-points) to 1.8 min (120 atoms, 2 k-points) on 16 vCPUs (AMD EPYC), summing to 2.4 min.", "Together these used 14 vCPU-hours.", "These runs were for 4 cuts of its faces together."]}}